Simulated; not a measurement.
{"conductor": "TiN (rock salt)", "boundary": "Σ29 (730)[001] symmetric tilt boundary", "disorientation_deg": 43.6, "series": ["The resistance of grain boundaries in TiN (rock salt): symmetric tilt about [001]", "The resistance of the Σ29 (730)[001] symmetric tilt boundary in cubic conductors"], "method": "Landauer transmission at zero bias between two semi-infinite perfect crystals, from plane-wave PAW DFT in our DFT code, in r²SCAN, PBEsol and LAK (the meta-GGA of Lebeda, Aschebrock and Kümmel), all on one structure. The junction's potential comes from a slab of 400 atoms, with about 15 Å or more of each crystal, k-points that span 57 Å or more, Fermi–Dirac occupations at 300 K and no search for lower electronic states. Each crystal's potential comes from a bulk run of its own. The plane waves fade out smoothly around 510 eV in r²SCAN, 480 eV in PBEsol and 570 eV in LAK. The conductance per area, G, is averaged over the electrons' energies at 300 K, with the atoms at rest, and is summed over 228 inequivalent k-points in r²SCAN, which the program refined. With G₁ and G₂ the perfect crystals' ballistic conductances, the specific resistance is 1/G − (1/G₁ + 1/G₂)/2, a formula that takes the arriving electrons' directions to be randomised. 1 fΩ m² is 10⁻¹⁵ Ω m². In r²SCAN, PBEsol and LAK we left out the program's second self-consistent run, at 300 K and on refined k-points.", "structure_found_by": "The clean boundary is flat, ordered and at 0 K. 1,768 trials on interatomic potentials, ranked by the learned potential PET-MAD, proposed its forms, at the crystal's own composition. r²SCAN relaxed the best in a periodic bicrystal, whose boundaries are about 14 Å apart, and this is the lowest that ended soundly, or the simplest that ties with it. It was then set between two perfect crystals at r²SCAN's lattice, which were held at the offset of that bicrystal's grains, and r²SCAN relaxed the 26 Å between them again, in a slab with about 7 Å or more of each.", "tests": "On 15 ordered grain boundaries in 11 conductors, 25 Å of each crystal in the slab changed the resistance by at most 0.5%. Relaxing a region about 10 Å thicker around each of those boundaries changed its resistance by at most 2%. As a second code, SIESTA with TBtrans repeated 200 of our smaller ordered boundaries in PBEsol, on the same structures and by the same formula. Of those, 95 had a guest, and 183 were drawn at random. It gave no result on 2 more. Our DFT code's whole resistance differed from SIESTA's by a median 1.3%, and by at most 20%.", "lab_check": "We found no usable measurement of the resistance of a boundary or fault in such a compound. On elemental metals' clean boundaries this method missed its lab check, as in earlier studies, since real polycrystals resisted up to several times as much.", "doubts": ["Some of these results are doubtful; see the notes after them."], "results": {"r²SCAN": {"specific_resistance_fOhm_m2": 1.66, "conductance_per_fOhm_m2": 0.4019, "perfect_crystal's_ballistic_conductance_per_fOhm_m2": 1.21, "percent_of_channels_reflected": 66.8, "program's_estimate_of_the_k_sum's_error_in_the_conductance_percent": 0.7}, "PBEsol": {"specific_resistance_fOhm_m2": 1.59, "conductance_per_fOhm_m2": 0.4139, "perfect_crystal's_ballistic_conductance_per_fOhm_m2": 1.21, "percent_of_channels_reflected": 65.7, "program's_estimate_of_the_k_sum's_error_in_the_conductance_percent": 0.7}, "LAK": {"specific_resistance_fOhm_m2": 1.69, "conductance_per_fOhm_m2": 0.3981, "perfect_crystal's_ballistic_conductance_per_fOhm_m2": 1.21, "percent_of_channels_reflected": 67.2, "program's_estimate_of_the_k_sum's_error_in_the_conductance_percent": 0.7}}, "range_across_methods_as_percent_of_their_mean": 6.1, "resistivity_that_one_such_boundary_across_a_line_every_10_nm_would_add_uOhm_cm": {"r²SCAN": 16.6, "PBEsol": 15.9, "LAK": 16.9}, "copper_calculated_likewise": {"boundary": "Σ5 (210)[001] symmetric tilt boundary", "specific_resistance_fOhm_m2": {"r²SCAN": 0.142, "PBEsol": 0.14, "LAK": 0.146}, "this_boundary's_over_that": {"r²SCAN": 12, "PBEsol": 11, "LAK": 12}}, "the_boundary": {"about": "In r²SCAN, for the clean boundary in the periodic bicrystal. A bond joins unlike atoms within 2.64 Å. An atom is disturbed if its neighbours lie, as a root mean square, over a tenth of the shortest bond from their places in either grain.", "lattice_constants_A": [4.232, 4.232, 4.232], "energy_J_m2": 1.978, "excess_volume_A3_per_A2": 0.81, "repeat's_area_A2": 68.2, "the_boundary's_plane_is": "a glide plane", "disturbed_atoms_per_nm2": 58.6, "net_bonds_missing_per_nm2": 17.6, "shortest_distances_A": {"bicrystal": {"N–N": 2.8, "N–Ti": 1.97, "Ti–Ti": 2.82}, "bulk": {"N–N": 2.99, "N–Ti": 2.12, "Ti–Ti": 2.99}}}, "its_electrons": {"method": "r²SCAN", "percent_reflected_at_0.15_eV_below_the_Fermi_level_at_it_and_0.15_eV_above": [68, 67, 65], "least_and_most_Bader_charge_e": {"between_the_crystals": {"N": [-1.88, -1.69], "Ti": [1.62, 1.94]}, "in_the_lower_crystal": {"N": -1.83, "Ti": 1.83}}}, "structure": {"repeat_in_the_plane_A": [[4.2322, 0.0, 0.0], [0.0, 16.1157, 0.0]], "lower_crystal": {"fills_the_heights_below_A": 0.681, "vectors_A": [[-4.2322, 0.0, 0.0], [0.0, -16.1157, 0.0], [2.1161, 4.7236, 0.2779]], "atoms_A": [["Ti", -1.058, 13.198, 4.155], ["N", 1.058, 12.087, 6.933]]}, "atoms_between_A": [["N", 1.058, 4.865, 0.815], ["Ti", 3.174, 4.868, 0.834], ["N", 3.174, 9.585, 1.097], ["Ti", 1.058, 9.583, 1.108], ["N", 1.058, 14.308, 1.366], ["Ti", 3.174, 14.315, 1.372], ["N", 3.174, 2.923, 1.65], ["Ti", 1.058, 2.93, 1.66], ["N", 1.058, 7.646, 1.936], ["Ti", 3.174, 7.646, 1.937], ["N", 3.174, 12.361, 2.203], ["Ti", 1.058, 12.363, 2.207], ["N", 1.058, 0.978, 2.485], ["Ti", 3.174, 0.975, 2.459], ["N", 3.174, 5.702, 2.78], ["Ti", 1.058, 5.702, 2.759], ["N", 1.058, 10.418, 3.05], ["Ti", 3.174, 10.408, 3.043], ["N", 3.174, 15.139, 3.307], ["Ti", 1.058, 15.144, 3.316], ["N", 1.058, 3.76, 3.599], ["Ti", 3.174, 3.749, 3.59], ["N", 3.174, 8.472, 3.891], ["Ti", 1.058, 8.471, 3.89], ["N", 1.058, 13.191, 4.144], ["Ti", 3.174, 13.181, 4.14], ["N", 3.174, 1.815, 4.437], ["Ti", 1.058, 1.814, 4.423], ["N", 1.058, 6.534, 4.729], ["Ti", 3.174, 6.533, 4.728], ["N", 3.174, 11.245, 4.986], ["Ti", 1.058, 11.251, 5.0], ["N", 1.058, 15.971, 5.238], ["Ti", 3.174, 15.976, 5.229], ["N", 3.174, 4.594, 5.557], ["Ti", 1.058, 4.588, 5.533], ["N", 1.058, 9.304, 5.842], ["Ti", 3.174, 9.313, 5.836], ["N", 3.174, 14.03, 6.076], ["Ti", 1.058, 14.025, 6.087], ["N", 1.058, 2.641, 6.356], ["Ti", 3.174, 2.66, 6.404], ["N", 3.174, 7.366, 6.668], ["Ti", 1.058, 7.364, 6.701], ["N", 1.058, 12.083, 6.926], ["Ti", 3.174, 12.08, 6.924], ["Ti", 1.058, 0.687, 7.149], ["N", 3.174, 0.699, 7.181], ["Ti", 3.174, 5.439, 7.536], ["N", 1.058, 5.423, 7.524], ["Ti", 1.058, 10.151, 7.778], ["N", 3.174, 10.149, 7.802], ["N", 1.058, 14.856, 7.989], ["Ti", 3.174, 14.87, 8.011], ["Ti", 1.058, 3.455, 8.296], ["N", 3.174, 3.483, 8.339], ["Ti", 3.174, 8.182, 8.601], ["N", 1.058, 8.2, 8.65], ["Ti", 1.058, 12.918, 8.841], ["N", 3.174, 12.925, 8.876], ["N", 1.058, 1.542, 9.129], ["Ti", 3.174, 1.538, 9.123], ["N", 3.174, 6.23, 9.494], ["Ti", 1.058, 6.216, 9.577], ["N", 1.058, 11.02, 9.714], ["Ti", 3.174, 11.003, 9.768], ["Ti", 1.058, 15.698, 9.891], ["N", 3.174, 15.702, 9.909], ["Ti", 3.174, 4.225, 10.173], ["N", 1.058, 4.267, 10.275], ["Ti", 1.058, 9.111, 10.564], ["N", 3.174, 9.063, 10.591], ["Ti", 3.174, 13.806, 10.813], ["N", 1.058, 13.792, 10.815], ["N", 3.174, 2.401, 11.191], ["Ti", 1.058, 2.428, 11.283], ["Ti", 3.174, 7.239, 11.336], ["N", 1.058, 7.119, 11.416], ["Ti", 1.058, 11.862, 11.658], ["Ti", 3.174, 0.401, 11.706], ["N", 1.058, 0.407, 11.734], ["N", 3.174, 11.871, 11.709], ["N", 1.058, 9.93, 12.572], ["Ti", 3.174, 9.914, 12.652], ["N", 3.174, 14.743, 12.792], ["Ti", 1.058, 14.769, 12.846], ["Ti", 1.058, 7.94, 13.214], ["N", 1.058, 2.894, 13.254], ["N", 3.174, 7.912, 13.246], ["Ti", 3.174, 2.884, 13.304], ["Ti", 3.174, 12.758, 13.49], ["N", 1.058, 12.797, 13.628], ["N", 3.174, 4.739, 14.105], ["Ti", 1.058, 4.7, 14.243], ["Ti", 1.058, 10.942, 14.429], ["N", 1.058, 15.97, 14.487], ["N", 3.174, 10.951, 14.479], ["Ti", 3.174, 15.998, 14.519], ["Ti", 3.174, 6.711, 14.887], ["N", 1.058, 6.685, 14.941], ["Ti", 1.058, 1.856, 15.081], ["N", 3.174, 1.872, 15.161], ["N", 1.058, 3.814, 16.024], ["N", 3.174, 8.465, 15.999], ["Ti", 1.058, 8.459, 16.027], ["Ti", 3.174, 3.804, 16.074], ["N", 3.174, 15.177, 16.317], ["Ti", 1.058, 15.297, 16.397], ["Ti", 3.174, 10.486, 16.45], ["N", 1.058, 10.459, 16.542], ["N", 3.174, 5.734, 16.918], ["Ti", 1.058, 5.748, 16.92], ["N", 1.058, 1.005, 17.142], ["Ti", 3.174, 1.053, 17.169], ["N", 3.174, 12.325, 17.458], ["Ti", 1.058, 12.282, 17.559], ["N", 1.058, 7.644, 17.824], ["Ti", 3.174, 7.64, 17.841], ["Ti", 1.058, 2.945, 17.965], ["N", 3.174, 2.962, 18.019], ["Ti", 3.174, 14.274, 18.156], ["N", 1.058, 14.288, 18.239], ["Ti", 1.058, 9.596, 18.61], ["N", 3.174, 9.6, 18.604], ["N", 1.058, 4.867, 18.857], ["Ti", 3.174, 4.86, 18.892], ["N", 3.174, 0.142, 19.083], ["Ti", 1.058, 0.124, 19.132], ["N", 1.058, 11.541, 19.394], ["Ti", 3.174, 11.513, 19.436], ["Ti", 1.058, 6.812, 19.722], ["N", 3.174, 6.799, 19.744], ["N", 1.058, 2.092, 19.93], ["Ti", 3.174, 2.094, 19.955], ["N", 3.174, 13.481, 20.209], ["Ti", 1.058, 13.497, 20.197], ["N", 1.058, 8.757, 20.552], ["Ti", 3.174, 8.745, 20.584], ["N", 3.174, 4.025, 20.807], ["Ti", 1.058, 4.022, 20.809], ["N", 1.058, 15.423, 21.065], ["Ti", 3.174, 15.421, 21.032], ["N", 3.174, 10.699, 21.377], ["Ti", 1.058, 10.718, 21.329], ["N", 1.058, 5.972, 21.657], ["Ti", 3.174, 5.967, 21.646], ["N", 3.174, 1.246, 21.891], ["Ti", 1.058, 1.255, 21.897], ["N", 1.058, 12.652, 22.176], ["Ti", 3.174, 12.646, 22.2], ["N", 3.174, 7.913, 22.495], ["Ti", 1.058, 7.919, 22.504], ["N", 1.058, 3.187, 22.747], ["Ti", 3.174, 3.193, 22.733], ["N", 3.174, 14.591, 23.004], ["Ti", 1.058, 14.591, 23.005], ["N", 1.058, 9.873, 23.296], ["Ti", 3.174, 9.872, 23.31], ["N", 3.174, 5.134, 23.589], ["Ti", 1.058, 5.123, 23.593], ["N", 1.058, 0.414, 23.841], ["Ti", 3.174, 0.413, 23.843], ["N", 3.174, 11.817, 24.134], ["Ti", 1.058, 11.807, 24.142], ["N", 1.058, 7.081, 24.426], ["Ti", 3.174, 7.086, 24.416], ["N", 3.174, 2.36, 24.683], ["Ti", 1.058, 2.35, 24.69], ["N", 1.058, 13.76, 24.953], ["Ti", 3.174, 13.76, 24.973], ["N", 3.174, 9.036, 25.248], ["Ti", 1.058, 9.033, 25.273], ["N", 1.058, 4.303, 25.53], ["Ti", 3.174, 4.305, 25.526], ["N", 3.174, 15.703, 25.796], ["Ti", 1.058, 15.704, 25.796], ["N", 1.058, 10.981, 26.083], ["Ti", 3.174, 10.988, 26.073], ["N", 3.174, 6.25, 26.367], ["Ti", 1.058, 6.257, 26.36], ["N", 1.058, 1.527, 26.636], ["Ti", 3.174, 1.525, 26.624], ["N", 3.174, 12.922, 26.918], ["Ti", 1.058, 12.925, 26.899]], "upper_crystal": {"fills_the_heights_above_A": 27.051, "vectors_A": [[4.2322, 0.0, 0.0], [0.0, 16.1157, 0.0], [-2.1161, -4.7236, 0.2779]], "atoms_A": [["Ti", 5.29, 2.917, 18.021], ["N", 3.174, 4.029, 20.8]]}}, "notes_on_the_results": {"doubts": ["In the transmission's longer slab r²SCAN leaves a force of 0.17 eV/Å on a relaxed atom."]}, "run_times": ["r²SCAN relaxation between two leads, in our DFT code (284 atoms): 25 s on one H100.", "r²SCAN transmission in our DFT code (400 atoms): 212 s on one H100.", "PBEsol transmission in our DFT code (400 atoms): 211 s on one H100.", "LAK transmission in our DFT code (400 atoms): 308 s on one H100."]}